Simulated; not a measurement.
{"formula": "CaMgSiO4", "space_group": "Pnma", "property": "the elastic constants, and the bulk, shear and Young's moduli", "method": {"name": "small strains, starting from the crystal as relaxed in r²SCAN", "program": "VASP 6.6.1", "run_in": "r²SCAN", "as_run": ["VASP strained the relaxed crystal, in r²SCAN."], "in_general": "The cell is strained slightly along each independent direction, its atoms are relaxed, and the elastic constants are read from the stresses, in the ground state's own method and magnetic order. The moduli are Hill's means for a dense polycrystal at 0 K. They say how a perfect crystal gives at first, and nothing of when it yields or breaks. Our DFT code, VASP or ABINIT gives the forces and stresses, and our own scripts fit the constants to them. Outside our DFT code they also relax the atoms, and they correct VASP's stress for its cutoff."}, "notes": ["VASP strained the relaxed crystal, in r²SCAN."], "values": {"bulk_modulus_in_GPa": 111, "shear_modulus_in_GPa": 60, "Young's_modulus_in_GPa": 152}, "structure": {"cell": {"a": 11.085, "b": 6.356, "c": 4.809}, "sites": [["Ca", "4c", 0.2236, 0.25, 0.4778], ["Mg", "4a", 0, 0, 0], ["Si", "4c", 0.4195, 0.25, 0.9108], ["O", "4c", 0.052, 0.25, 0.7483], ["O", "4c", 0.4234, 0.25, 0.2471], ["O", "8d", 0.1467, 0.5445, 0.272]], "relaxed_in": "r²SCAN", "starting_structure": "a measured one from the Crystallography Open Database"}, "notes_on_the_results": {"notes": ["Elastic constants in GPa (atoms relaxed under strains of about 1%, x along a and y in the plane of a and b): C₁₁ = 157, C₁₂ = 80.4, C₁₃ = 61.3, C₂₂ = 190, C₂₃ = 73.8, C₃₃ = 235, C₄₄ = 64.5, C₅₅ = 63.9, C₆₆ = 52.3.", "A polycrystal, by Hill's mean: bulk modulus 111 GPa, shear modulus 59.6 GPa, Young's modulus 152 GPa, Poisson's ratio 0.27."]}, "run_times": {"this_calculation": ["The learned potential PET-OMat, finite-difference Hessian to precondition DFT's relaxation, 7 runs (28 atoms): 10 to 12 s each on 4 vCPUs (Intel Xeon), summing to 75 s.", "VASP, r²SCAN relaxation in a fixed cell for the elastic constants, 7 runs (28 atoms, 60 k-points): from 7.8 min (2 steps) to 12 min (3 steps) on 16 vCPUs, summing to 72 min.", "Together these used 19 vCPU-hours."]}}